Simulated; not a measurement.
{"formula": "La2Rh2Cd", "space_group": "P4/mbm", "property": "Bader charges", "method": {"name": "r²SCAN, with Bader's analysis of the density", "program": "our DFT code", "known_error": "In our tests on over 100 crystals, our DFT code's and VASP's mean charges of an element differed by 0.01 e in the median, and by about 0.3 e at most, in perchlorates, where our DFT code's match a calculation with all the electrons."}, "notes": ["A Bader charge is not an oxidation state: in a salt it's usually smaller, and in an alloy it also counts how the atoms share the space.", "Our own script averages the atoms' charges, and gives any maximum of the density on a bond between two like atoms of a non-metal or metalloid to those atoms.", "Electrons between the atoms, as in an electride, count as an atom's unless the density has a maximum there."], "values": {"mean_charges_e": {"La": 1.36, "Rh": -1.2, "Cd": -0.31}, "mean_basin_volumes_Å3": {"La": 21.6, "Rh": 24.1, "Cd": 25.3}}, "structure": {"cell": {"a": 7.728, "c": 3.903}, "sites": [["La", "4g", 0.1671, 0.6671, 0], ["Rh", "4h", 0.3615, 0.8615, 0.5], ["Cd", "2b", 0, 0, 0.5]], "relaxed_in": "r²SCAN", "starting_structure": "a calculated one from the Materials Project"}, "ground_state": {"method": "r²SCAN", "program": "our DFT code", "energy_above_hull_meV_per_atom": 51, "magnetic_order": "none"}, "run_times": {"this_property": ["Our DFT code, r²SCAN single point with Bader charges (10 atoms, 400 k-points): 32 s on 4 vCPUs (AMD EPYC)."]}}